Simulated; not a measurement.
{"material": "amorphous Al₀.₈Sc₀.₂O₁.₅ on Si", "family": "amorphous insulators on silicon, germanium and other cubic channels", "design": {"channel": "Si", "host": "Al", "guest": "Sc", "share": 0.2, "nitrogen": 0}, "what": "one periodic stack of amorphous Al₀.₈Sc₀.₂O₁.₅ and Si(001), with two interfaces", "formula": "Al43Sc11O97Si88", "method": "A stack is periodic, with two abrupt interfaces on Si(001), and has no native oxide, interlayer, hydrogen or fixed charge. The insulator has just enough extra anions to take the electrons of the faces' cut bonds. The insulator was melted and quenched between the faces by the learned potential PET-MAD, with every mass set to 25 u, under restraints that keep the channel whole, its back bonds free of anions, the anions apart and the film unpolarised. Then r²SCAN relaxed it for up to about eight steps at one k-point, with the channel's inner planes held, and lined up the two sides by the potentials at their atoms. The insulator's edges are medians over 6 cells of the glass alone, which PET-MAD quenched and r²SCAN relaxed. They are from PBE0 with 1/ε∞ of exact exchange, in one snapshot of PET-MAD's zero-point and 300 K vibrations. The channel's edges are HSE06's at r²SCAN's lattice, with the valence edge raised as spin–orbit coupling raises r²SCAN's. The code is our DFT code, but for the channel's lattice and spin–orbit shift and the glass's ε∞, which are VASP's.", "check_against_measurements": {"summary": "This method failed its check, against internal photoemission from one group on 12 channels and photoemission from seven groups on silicon. Between channels, a change in the insulator's conduction edge over the channel's valence edge was 0.68 eV off (root mean square), where 0.5 was allowed and predicting no change gives 0.70. A change of insulator was 0.69 eV off for electrons, against 0.64, and 0.87 for holes, against 0.92. Without silica, both were about twice as far off as predicting no change. Against internal photoemission, the conduction edges of insulators other than silica lay 0.5 eV too low on silicon, on average, and 0.5 eV too high on germanium. Barriers for holes were 0.7 eV too high on average, and Al₂O₃'s and HfO₂'s on silicon 0.9 to 2.3 eV too high. Nine of the alloy channels weren't compared, SiGe among them. The channel's gap, which the barrier for electrons subtracts, is unchecked, as are the density, the permittivity and the bonds.", "properties": {}}, "caveats": ["The potential feels no long-range field, and it sets where the ions near the interface end up, and so the interface's dipole. Melting eight pairs again in r²SCAN moved their mean barriers by up to 0.7 eV, and the standard errors leave that out.", "A stack has a gap if r²SCAN gives it over 0.3 eV at its one k-point. The others are averaged in, and the mean is unsound if they are the majority.", "By our own rule, a cell is partly crystallised if its cations' strongest Bragg peak is over half a perfect crystal's. Glassy ones have 0.15 to 0.4 of it, and some lie between.", "The hybrid's gaps of these glasses can miss those of real films by about 2 eV either way. Silica's is 9.9 eV against a measured 8.9 (Afanas'ev and Stesmans, 2000)."], "why_null": "On silicon, melts by this potential put the conduction edges of Al₂O₃, AlN and ZrO₂ 0.9 to 1.7 eV below those from internal photoemission, so such melts' barriers are left null where the cations are mostly Al or mostly Zr.", "against_photoemission": "This very pair wasn't compared. In the check's Al₂O₃ on Si, the insulator's conduction edge over the channel's valence edge is 1.37 eV below the median of 4 series of measurements (whose values span 0.6 eV), and the barrier for holes is 1.87 eV above the median of 6 series of measurements (whose values span 1.0 eV). This design may miss by another amount.", "this_stack": {"electron_barrier_ev": null, "hole_barrier_ev": null, "r2scan_gap_at_one_k_point_ev": 0.739}, "mean_of_all_stacks": {"electron_barrier_ev": null, "hole_barrier_ev": null, "percent_with_a_gap": 70.0}, "partly_crystallised": false, "strongest_bragg_peak_of_the_cations": 0.278, "mean_atom_of_the_channel_faces": {"bonds_to_insulator_anions": 2.0, "bonds_to_insulator_cations": 0.0, "bonds_along_the_face": 0.0, "share_with_under_four_bonds": 0.062}, "largest_force_left_ev_angstrom": 0.093, "quench_ps": 13.8, "structure_from_learned_potential": {"lattice_angstrom": [[10.88, 0.0, 0.0], [0.0, 10.88, 0.0], [0.0, 0.0, 30.818]], "sites_fractional": [["Si", 0.0313, 0.0184, 0.4389], ["Si", 0.219, 0.2414, 0.4382], ["Si", 0.0099, 0.5303, 0.4383], ["Si", 0.2236, 0.7364, 0.4426], ["Si", 0.5139, 0.0349, 0.4434], ["Si", 0.7407, 0.2271, 0.4454], ["Si", 0.5242, 0.5175, 0.4472], ["Si", 0.729, 0.7277, 0.442], ["Si", 0.1126, 0.38, 0.3956], ["Si", 0.3732, 0.1357, 0.3979], ["Si", 0.1311, 0.8762, 0.3945], ["Si", 0.3771, 0.625, 0.4031], ["Si", 0.6331, 0.3768, 0.4018], ["Si", 0.8747, 0.1194, 0.399], ["Si", 0.6205, 0.8805, 0.402], ["Si", 0.8698, 0.6323, 0.394], ["Si", 0.9941, 0.248, 0.353], ["Si", 0.2559, 0.0045, 0.3527], ["Si", 0.0001, 0.7545, 0.3518], ["Si", 0.2518, 0.5021, 0.355], ["Si", 0.504, 0.2565, 0.3547], ["Si", 0.749, 0.9959, 0.3546], ["Si", 0.4985, 0.7514, 0.3561], ["Si", 0.7493, 0.4983, 0.3531], ["Si", 0.125, 0.125, 0.3089], ["Si", 0.375, 0.375, 0.3089], ["Si", 0.125, 0.625, 0.3089], ["Si", 0.375, 0.875, 0.3089], ["Si", 0.625, 0.125, 0.3089], ["Si", 0.875, 0.375, 0.3089], ["Si", 0.625, 0.625, 0.3089], ["Si", 0.875, 0.875, 0.3089], ["Si", 0.0, 0.0, 0.2648], ["Si", 0.25, 0.25, 0.2648], ["Si", 0.0, 0.5, 0.2648], ["Si", 0.25, 0.75, 0.2648], ["Si", 0.5, 0.0, 0.2648], ["Si", 0.75, 0.25, 0.2648], ["Si", 0.5, 0.5, 0.2648], ["Si", 0.75, 0.75, 0.2648], ["Si", 0.125, 0.375, 0.2206], ["Si", 0.375, 0.125, 0.2206], ["Si", 0.125, 0.875, 0.2206], ["Si", 0.375, 0.625, 0.2206], ["Si", 0.625, 0.375, 0.2206], ["Si", 0.875, 0.125, 0.2206], ["Si", 0.625, 0.875, 0.2206], ["Si", 0.875, 0.625, 0.2206], ["Si", 0.0, 0.25, 0.1765], ["Si", 0.25, 0.0, 0.1765], ["Si", 0.0, 0.75, 0.1765], ["Si", 0.25, 0.5, 0.1765], ["Si", 0.5, 0.25, 0.1765], ["Si", 0.75, 0.0, 0.1765], ["Si", 0.5, 0.75, 0.1765], ["Si", 0.75, 0.5, 0.1765], ["Si", 0.125, 0.125, 0.1324], ["Si", 0.375, 0.375, 0.1324], ["Si", 0.125, 0.625, 0.1324], ["Si", 0.375, 0.875, 0.1324], ["Si", 0.625, 0.125, 0.1324], ["Si", 0.875, 0.375, 0.1324], ["Si", 0.625, 0.625, 0.1324], ["Si", 0.875, 0.875, 0.1324], ["Si", 0.0053, 0.9956, 0.0887], ["Si", 0.2569, 0.2485, 0.0866], ["Si", 0.0099, 0.5, 0.0863], ["Si", 0.2471, 0.7487, 0.0874], ["Si", 0.5038, 0.9994, 0.0886], ["Si", 0.7449, 0.2546, 0.0895], ["Si", 0.4984, 0.5039, 0.0873], ["Si", 0.7548, 0.7447, 0.0882], ["Si", 0.1433, 0.3787, 0.0398], ["Si", 0.3922, 0.1293, 0.0428], ["Si", 0.1296, 0.8799, 0.0407], ["Si", 0.3582, 0.6122, 0.044], ["Si", 0.6352, 0.388, 0.0434], ["Si", 0.8738, 0.1257, 0.0501], ["Si", 0.621, 0.8646, 0.0453], ["Si", 0.887, 0.6299, 0.043], ["Si", 0.9815, 0.2674, 0.0088], ["Si", 0.2797, 0.9915, 0.9997], ["Si", 0.9853, 0.7722, 0.9962], ["Si", 0.2824, 0.4244, 0.977], ["Si", 0.5203, 0.2607, 0.9989], ["Si", 0.7791, 0.9695, 0.0117], ["Si", 0.4643, 0.7618, 0.0057], ["Si", 0.7861, 0.4883, 0.9985], ["O", 0.1339, 0.9382, 0.5686], ["O", 0.6062, 0.201, 0.9605], ["O", 0.8505, 0.8777, 0.5904], ["Al", 0.4448, 0.5194, 0.7891], ["Al", 0.6584, 0.2535, 0.9099], ["O", 0.361, 0.1745, 0.885], ["Al", 0.1692, 0.592, 0.8077], ["O", 0.3819, 0.1373, 0.7945], ["O", 0.6953, 0.0018, 0.5233], ["O", 0.455, 0.8299, 0.7008], ["Al", 0.2359, 0.341, 0.8001], ["Al", 0.7202, 0.7619, 0.6606], ["Al", 0.0649, 0.0512, 0.8503], ["O", 0.998, 0.7545, 0.5371], ["Sc", 0.8457, 0.9258, 0.5262], ["O", 0.6809, 0.4584, 0.7495], ["Al", 0.8131, 0.1848, 0.8464], ["O", 0.5457, 0.0713, 0.7081], ["O", 0.221, 0.3317, 0.9376], ["O", 0.9434, 0.1128, 0.8141], ["O", 0.8028, 0.0272, 0.8695], ["O", 0.1401, 0.2329, 0.6451], ["O", 0.5881, 0.604, 0.8093], ["O", 0.9297, 0.0779, 0.6519], ["Sc", 0.8763, 0.5517, 0.8984], ["O", 0.8873, 0.8657, 0.8018], ["O", 0.8942, 0.0986, 0.5667], ["O", 0.488, 0.617, 0.8814], ["O", 0.2344, 0.1575, 0.5603], ["O", 0.5141, 0.1842, 0.5566], ["O", 0.2833, 0.8828, 0.7651], ["O", 0.2934, 0.7781, 0.904], ["O", 0.9759, 0.4624, 0.6505], ["O", 0.8586, 0.6811, 0.6463], ["O", 0.8701, 0.0414, 0.726], ["O", 0.0275, 0.7139, 0.9502], ["Al", 0.0098, 0.2976, 0.777], ["O", 0.0877, 0.1778, 0.8859], ["Al", 0.8547, 0.0086, 0.7807], ["O", 0.3775, 0.8795, 0.9928], ["O", 0.0043, 0.9549, 0.4873], ["O", 0.333, 0.8036, 0.6195], ["Sc", 0.6098, 0.9139, 0.7354], ["O", 0.1755, 0.472, 0.6922], ["O", 0.9901, 0.2782, 0.7186], ["O", 0.5961, 0.7175, 0.6249], ["O", 0.0794, 0.7082, 0.7826], ["Al", 0.9253, 0.7115, 0.8025], ["Al", 0.1806, 0.4616, 0.8958], ["O", 0.017, 0.9159, 0.8768], ["Al", 0.8702, 0.1804, 0.6957], ["O", 0.5245, 0.8152, 0.781], ["O", 0.6189, 0.1409, 0.4528], ["O", 0.6754, 0.1306, 0.6152], ["O", 0.0184, 0.4268, 0.9041], ["Al", 0.37, 0.2168, 0.582], ["Al", 0.0761, 0.3567, 0.6754], ["O", 0.6424, 0.1778, 0.8576], ["Al", 0.1813, 0.8616, 0.6154], ["O", 0.6927, 0.8363, 0.8598], ["Sc", 0.3577, 0.4742, 0.7028], ["O", 0.4625, 0.6218, 0.5691], ["Al", 0.8976, 0.64, 0.5151], ["Al", 0.1105, 0.8611, 0.5191], ["O", 0.9415, 0.5133, 0.4852], ["O", 0.8255, 0.2628, 0.8987], ["Al", 0.6487, 0.6276, 0.7541], ["Al", 0.2476, 0.1219, 0.6646], ["O", 0.0158, 0.81, 0.7029], ["O", 0.8113, 0.2531, 0.4908], ["O", 0.2813, 0.538, 0.9389], ["Al", 0.7771, 0.4606, 0.798], ["Sc", 0.072, 0.118, 0.5916], ["Al", 0.2308, 0.0575, 0.77], ["Al", 0.9798, 0.2722, 0.916], ["Sc", 0.1194, 0.7655, 0.896], ["O", 0.1198, 0.6288, 0.4494], ["O", 0.319, 0.3714, 0.5638], ["O", 0.4576, 0.9966, 0.4899], ["O", 0.5003, 0.4019, 0.8251], ["Al", 0.6359, 0.268, 0.5852], ["O", 0.8805, 0.3705, 0.9927], ["O", 0.8036, 0.7553, 0.4883], ["Al", 0.5872, 0.5011, 0.8618], ["Al", 0.8577, 0.8711, 0.8621], ["O", 0.8275, 0.6063, 0.7793], ["O", 0.6935, 0.0188, 0.7892], ["O", 0.4794, 0.4644, 0.4934], ["Al", 0.544, 0.0276, 0.5361], ["Sc", 0.0531, 0.6381, 0.6753], ["O", 0.2864, 0.1343, 0.7185], ["O", 0.1048, 0.4416, 0.792], ["Al", 0.2247, 0.1759, 0.9201], ["O", 0.5017, 0.6971, 0.9611], ["O", 0.1548, 0.9865, 0.6532], ["Al", 0.8808, 0.2505, 0.5414], ["O", 0.7529, 0.2765, 0.6857], ["Al", 0.9302, 0.7354, 0.5951], ["O", 0.0832, 0.7325, 0.6204], ["Al", 0.4758, 0.7751, 0.5893], ["Sc", 0.8244, 0.4877, 0.6181], ["Al", 0.3883, 0.6626, 0.9231], ["O", 0.1269, 0.1279, 0.4521], ["O", 0.6681, 0.4998, 0.6552], ["O", 0.0963, 0.989, 0.7437], ["O", 0.4945, 0.3452, 0.6975], ["O", 0.4158, 0.3603, 0.9818], ["Al", 0.0075, 0.9731, 0.6948], ["O", 0.694, 0.7451, 0.7175], ["Sc", 0.5321, 0.7718, 0.8446], ["Al", 0.192, 0.298, 0.5344], ["O", 0.5514, 0.3748, 0.901], ["Al", 0.3669, 0.0565, 0.844], ["O", 0.2373, 0.7135, 0.706], ["O", 0.1478, 0.5975, 0.8642], ["O", 0.3481, 0.3946, 0.7642], ["O", 0.2398, 0.0525, 0.9542], ["Al", 0.3902, 0.762, 0.7539], ["O", 0.8616, 0.3204, 0.8031], ["O", 0.8755, 0.8786, 0.987], ["O", 0.7068, 0.9269, 0.6569], ["O", 0.3833, 0.1407, 0.633], ["O", 0.4907, 0.9612, 0.8543], ["O", 0.5463, 0.4097, 0.5891], ["O", 0.5086, 0.9302, 0.5806], ["O", 0.6275, 0.625, 0.4571], ["O", 0.7831, 0.3339, 0.5773], ["Al", 0.3651, 0.7317, 0.6699], ["O", 0.9143, 0.7052, 0.8617], ["O", 0.2123, 0.016, 0.8314], ["O", 0.7497, 0.4841, 0.8554], ["O", 0.4778, 0.5987, 0.7374], ["Al", 0.6511, 0.3906, 0.698], ["O", 0.2329, 0.8031, 0.49], ["O", 0.8532, 0.6036, 0.5683], ["Al", 0.1433, 0.8227, 0.7428], ["Al", 0.6485, 0.0049, 0.8469], ["O", 0.148, 0.2129, 0.7867], ["O", 0.0189, 0.2009, 0.9641], ["Al", 0.5429, 0.5561, 0.6218], ["O", 0.0375, 0.2848, 0.5505], ["O", 0.7701, 0.5392, 0.9494], ["Al", 0.4421, 0.4715, 0.5474], ["Sc", 0.4485, 0.2002, 0.7375], ["O", 0.4079, 0.5811, 0.6532], ["O", 0.2444, 0.3154, 0.4825], ["Al", 0.8045, 0.021, 0.616], ["Al", 0.4276, 0.318, 0.8675], ["O", 0.3233, 0.6344, 0.7955], ["Sc", 0.5452, 0.0276, 0.6443], ["O", 0.2758, 0.3834, 0.8548]]}, "structure_after_r2scan": {"lattice_angstrom": [[10.88, 0.0, 0.0], [0.0, 10.88, 0.0], [0.0, 0.0, 30.818]], "sites_fractional": [["Si", 0.029, 0.0136, 0.438], ["Si", 0.2151, 0.2374, 0.4375], ["Si", 0.0076, 0.5257, 0.4367], ["Si", 0.2209, 0.731, 0.4414], ["Si", 0.5114, 0.0292, 0.4421], ["Si", 0.7367, 0.2209, 0.4445], ["Si", 0.5203, 0.5122, 0.4457], ["Si", 0.7248, 0.7213, 0.4408], ["Si", 0.1114, 0.3764, 0.3948], ["Si", 0.3712, 0.1332, 0.3979], ["Si", 0.1298, 0.8727, 0.3939], ["Si", 0.3749, 0.6215, 0.4025], ["Si", 0.6313, 0.3727, 0.4016], ["Si", 0.8725, 0.1156, 0.3986], ["Si", 0.6192, 0.8766, 0.4015], ["Si", 0.8677, 0.6294, 0.3933], ["Si", 0.9924, 0.2453, 0.3525], ["Si", 0.2543, 0.0029, 0.3524], ["Si", 0.9983, 0.7523, 0.3514], ["Si", 0.2499, 0.5002, 0.3544], ["Si", 0.5023, 0.254, 0.3543], ["Si", 0.7471, 0.9936, 0.354], ["Si", 0.4968, 0.7483, 0.3555], ["Si", 0.7469, 0.4957, 0.3527], ["Si", 0.125, 0.125, 0.3089], ["Si", 0.375, 0.375, 0.3089], ["Si", 0.125, 0.625, 0.3089], ["Si", 0.375, 0.875, 0.3089], ["Si", 0.625, 0.125, 0.3089], ["Si", 0.875, 0.375, 0.3089], ["Si", 0.625, 0.625, 0.3089], ["Si", 0.875, 0.875, 0.3089], ["Si", 0.0, 0.0, 0.2648], ["Si", 0.25, 0.25, 0.2648], ["Si", 0.0, 0.5, 0.2648], ["Si", 0.25, 0.75, 0.2648], ["Si", 0.5, 0.0, 0.2648], ["Si", 0.75, 0.25, 0.2648], ["Si", 0.5, 0.5, 0.2648], ["Si", 0.75, 0.75, 0.2648], ["Si", 0.125, 0.375, 0.2206], ["Si", 0.375, 0.125, 0.2206], ["Si", 0.125, 0.875, 0.2206], ["Si", 0.375, 0.625, 0.2206], ["Si", 0.625, 0.375, 0.2206], ["Si", 0.875, 0.125, 0.2206], ["Si", 0.625, 0.875, 0.2206], ["Si", 0.875, 0.625, 0.2206], ["Si", 0.0, 0.25, 0.1765], ["Si", 0.25, 0.0, 0.1765], ["Si", 0.0, 0.75, 0.1765], ["Si", 0.25, 0.5, 0.1765], ["Si", 0.5, 0.25, 0.1765], ["Si", 0.75, 0.0, 0.1765], ["Si", 0.5, 0.75, 0.1765], ["Si", 0.75, 0.5, 0.1765], ["Si", 0.125, 0.125, 0.1324], ["Si", 0.375, 0.375, 0.1324], ["Si", 0.125, 0.625, 0.1324], ["Si", 0.375, 0.875, 0.1324], ["Si", 0.625, 0.125, 0.1324], ["Si", 0.875, 0.375, 0.1324], ["Si", 0.625, 0.625, 0.1324], ["Si", 0.875, 0.875, 0.1324], ["Si", 0.0056, 0.9938, 0.0886], ["Si", 0.2559, 0.2477, 0.0867], ["Si", 0.0099, 0.4993, 0.0862], ["Si", 0.2479, 0.7465, 0.087], ["Si", 0.5032, 0.9989, 0.0886], ["Si", 0.7442, 0.254, 0.0896], ["Si", 0.4976, 0.5038, 0.0871], ["Si", 0.755, 0.744, 0.0881], ["Si", 0.1385, 0.374, 0.0396], ["Si", 0.3874, 0.1259, 0.0429], ["Si", 0.1272, 0.8758, 0.0402], ["Si", 0.3544, 0.6065, 0.0422], ["Si", 0.6313, 0.3844, 0.0431], ["Si", 0.8717, 0.1235, 0.0502], ["Si", 0.6155, 0.8598, 0.0449], ["Si", 0.8837, 0.6252, 0.0426], ["Si", 0.9792, 0.2618, 0.0083], ["Si", 0.2767, 0.9869, 0.9998], ["Si", 0.9821, 0.767, 0.9962], ["Si", 0.2751, 0.4228, 0.9785], ["Si", 0.5125, 0.258, 0.9994], ["Si", 0.7807, 0.9594, 0.0158], ["Si", 0.46, 0.7576, 0.0045], ["Si", 0.7832, 0.4813, 0.9987], ["O", 0.1267, 0.9253, 0.5678], ["O", 0.596, 0.195, 0.9608], ["O", 0.8465, 0.8663, 0.5891], ["Al", 0.4327, 0.5029, 0.7888], ["Al", 0.6468, 0.2438, 0.9099], ["O", 0.3473, 0.1651, 0.8831], ["Al", 0.1541, 0.5761, 0.8073], ["O", 0.3771, 0.1075, 0.7919], ["O", 0.6892, 0.9882, 0.5252], ["O", 0.4399, 0.8078, 0.7018], ["Al", 0.2209, 0.3304, 0.7997], ["Al", 0.7086, 0.747, 0.6593], ["Al", 0.0561, 0.0432, 0.8491], ["O", 0.993, 0.7442, 0.5357], ["Sc", 0.8416, 0.9155, 0.5248], ["O", 0.6685, 0.4435, 0.7488], ["Al", 0.8005, 0.1801, 0.8452], ["O", 0.5318, 0.051, 0.7053], ["O", 0.2159, 0.3266, 0.937], ["O", 0.9378, 0.1087, 0.81], ["O", 0.7972, 0.0193, 0.8629], ["O", 0.1272, 0.2177, 0.6453], ["O", 0.5759, 0.5899, 0.8088], ["O", 0.918, 0.0612, 0.6517], ["Sc", 0.8676, 0.5436, 0.8983], ["O", 0.8776, 0.8544, 0.8002], ["O", 0.8887, 0.0885, 0.566], ["O", 0.4773, 0.6057, 0.8809], ["O", 0.2253, 0.1456, 0.5585], ["O", 0.5061, 0.169, 0.5562], ["O", 0.2701, 0.8608, 0.765], ["O", 0.2865, 0.7698, 0.9014], ["O", 0.9626, 0.4472, 0.6518], ["O", 0.8464, 0.6674, 0.6441], ["O", 0.8585, 0.0241, 0.7257], ["O", 0.0197, 0.711, 0.9489], ["Al", 0.9945, 0.265, 0.7783], ["O", 0.0766, 0.1697, 0.885], ["Al", 0.8398, 0.9973, 0.7807], ["O", 0.3755, 0.8769, 0.9909], ["O", 0.001, 0.9476, 0.4862], ["O", 0.323, 0.787, 0.6189], ["Sc", 0.5942, 0.8968, 0.7341], ["O", 0.1642, 0.4535, 0.6931], ["O", 0.9764, 0.2578, 0.7192], ["O", 0.5842, 0.7013, 0.6242], ["O", 0.0656, 0.691, 0.7809], ["Al", 0.9124, 0.6996, 0.801], ["Al", 0.171, 0.4534, 0.8964], ["O", 0.006, 0.908, 0.8751], ["Al", 0.8566, 0.1622, 0.6952], ["O", 0.5133, 0.8002, 0.7813], ["O", 0.6165, 0.1337, 0.4534], ["O", 0.6687, 0.1174, 0.6135], ["O", 0.0082, 0.4177, 0.9039], ["Al", 0.3611, 0.2024, 0.5805], ["Al", 0.0626, 0.3397, 0.6766], ["O", 0.6314, 0.1668, 0.8576], ["Al", 0.1717, 0.8465, 0.6144], ["O", 0.6842, 0.8281, 0.8595], ["Sc", 0.346, 0.4547, 0.7026], ["O", 0.4507, 0.6068, 0.5685], ["Al", 0.8933, 0.6297, 0.5134], ["Al", 0.1055, 0.8513, 0.5176], ["O", 0.939, 0.5043, 0.4834], ["O", 0.8148, 0.251, 0.8986], ["Al", 0.6367, 0.6125, 0.7535], ["Al", 0.2358, 0.1066, 0.6636], ["O", 0.0007, 0.7936, 0.702], ["O", 0.8057, 0.2452, 0.4904], ["O", 0.2709, 0.5335, 0.9387], ["Al", 0.7643, 0.4485, 0.7975], ["Sc", 0.0648, 0.1044, 0.5902], ["Al", 0.2243, 0.0379, 0.7689], ["Al", 0.9688, 0.2638, 0.9163], ["Sc", 0.1117, 0.7586, 0.8944], ["O", 0.1172, 0.6234, 0.449], ["O", 0.3129, 0.3577, 0.5632], ["O", 0.4537, 0.9865, 0.488], ["O", 0.4892, 0.388, 0.8252], ["Al", 0.629, 0.2547, 0.5836], ["O", 0.8786, 0.3645, 0.9906], ["O", 0.7993, 0.7469, 0.4875], ["Al", 0.5764, 0.4895, 0.8614], ["Al", 0.8492, 0.8606, 0.8604], ["O", 0.812, 0.5948, 0.7787], ["O", 0.6781, 0.0062, 0.7871], ["O", 0.4741, 0.457, 0.4917], ["Al", 0.5362, 0.0124, 0.5352], ["Sc", 0.0425, 0.6228, 0.6745], ["O", 0.2774, 0.1159, 0.7172], ["O", 0.0887, 0.4253, 0.7927], ["Al", 0.2126, 0.1701, 0.9206], ["O", 0.4952, 0.6948, 0.959], ["O", 0.1446, 0.9711, 0.6518], ["Al", 0.8753, 0.2412, 0.5408], ["O", 0.7376, 0.2567, 0.6867], ["Al", 0.9224, 0.7226, 0.5934], ["O", 0.0729, 0.7174, 0.6194], ["Al", 0.4651, 0.7595, 0.5884], ["Sc", 0.8154, 0.4767, 0.6172], ["Al", 0.3793, 0.6551, 0.9229], ["O", 0.1232, 0.1235, 0.4518], ["O", 0.6573, 0.4835, 0.6544], ["O", 0.088, 0.9722, 0.7421], ["O", 0.4833, 0.3279, 0.6966], ["O", 0.409, 0.357, 0.9813], ["Al", 0.9941, 0.9567, 0.6947], ["O", 0.6811, 0.7291, 0.7161], ["Sc", 0.5223, 0.7609, 0.8454], ["Al", 0.184, 0.2882, 0.5336], ["O", 0.5399, 0.3647, 0.9008], ["Al", 0.3564, 0.0425, 0.8439], ["O", 0.2182, 0.6975, 0.7028], ["O", 0.135, 0.5877, 0.8639], ["O", 0.3374, 0.3765, 0.7642], ["O", 0.2345, 0.0467, 0.9541], ["Al", 0.3796, 0.7429, 0.7546], ["O", 0.8445, 0.3065, 0.8032], ["O", 0.8722, 0.875, 0.9868], ["O", 0.6952, 0.9113, 0.6542], ["O", 0.3711, 0.1262, 0.6316], ["O", 0.4816, 0.9493, 0.8548], ["O", 0.5398, 0.3964, 0.5873], ["O", 0.4979, 0.9148, 0.5796], ["O", 0.6229, 0.6199, 0.4566], ["O", 0.776, 0.3212, 0.5771], ["Al", 0.3512, 0.7129, 0.6693], ["O", 0.9033, 0.6955, 0.8601], ["O", 0.2023, 0.0012, 0.8309], ["O", 0.7392, 0.4734, 0.8551], ["O", 0.4652, 0.5818, 0.7374], ["Al", 0.6394, 0.3749, 0.6972], ["O", 0.2305, 0.796, 0.4892], ["O", 0.8492, 0.5908, 0.5666], ["Al", 0.1307, 0.8055, 0.7412], ["Al", 0.6373, 0.9953, 0.8453], ["O", 0.1437, 0.197, 0.7859], ["O", 0.0166, 0.1936, 0.9635], ["Al", 0.5311, 0.5401, 0.621], ["O", 0.0307, 0.2759, 0.5506], ["O", 0.7637, 0.5328, 0.9493], ["Al", 0.4349, 0.4578, 0.5456], ["Sc", 0.439, 0.1807, 0.7364], ["O", 0.3966, 0.5628, 0.6531], ["O", 0.2384, 0.3104, 0.4823], ["Al", 0.7963, 0.0074, 0.6142], ["Al", 0.4137, 0.3097, 0.8683], ["O", 0.3088, 0.6153, 0.7943], ["Sc", 0.5364, 0.0157, 0.6414], ["O", 0.264, 0.3761, 0.8541]]}, "definitions": "The barrier for holes is the channel's valence edge less the insulator's, and that for electrons is the insulator's conduction edge less the channel's. By our own rule, the glass's valence edge passes over one filled level for every 20 anions, which in oxides usually puts it 0.2 to 0.7 eV under the highest, and with nitrogen can put it further. Its conduction edge passes over up to as many empty levels that are spread over fewer than ten atoms.", "run_times": ["r²SCAN and HSE06 on the channel's crystal in our DFT code (8 atoms): 26 s on 16 vCPUs (Intel Xeon).", "melt, quench and vibrations of the glass with PET-MAD, 6 runs (125 atoms): 2,991 to 3,122 s each on 4 vCPUs (AMD EPYC).", "r²SCAN relaxation of the glass in our DFT code, 6 runs (125 atoms): 108 to 453 s each on 16 vCPUs (AMD EPYC, Intel Xeon).", "levels of the glass in our DFT code, once with HSE06 and twice with dielectric-dependent PBE0, 6 runs (125 atoms): 178 to 411 s each on 16 vCPUs (AMD EPYC, Intel Xeon).", "melt and quench of the insulator on the channel with PET-MAD, 10 runs (239 atoms): 717 to 1,702 s each on 16 vCPUs (AMD EPYC, Intel Xeon).", "r²SCAN relaxation of the stack in our DFT code, 10 runs (239 atoms): 84 to 272 s each on 16 vCPUs (AMD EPYC, Intel Xeon)."]}